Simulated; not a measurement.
{"formula": "SrY4In5", "space_group": "P4/mmm", "property": "plasma frequency and Fermi velocity", "method": {"name": "r²SCAN", "program": "The DFT code and BoltzTraP2 26.3.1", "known_error": "In our tests on 28 metals, its plasma frequencies missed the measured ones by 13% in the median and were mostly too high, most of all in the magnets Fe and FeSn, at 1.7 and 2.6 times the measured."}, "notes": ["BoltzTraP2 interpolated the bands from 507 irreducible k-points. The sums over the Fermi surface are at 300 K, without spin–orbit coupling. The plasma frequency is Drude's, unscreened. All electrons are taken to have one mean free path λ, which isn't calculated. Correlations that make electrons heavier are left out."], "structure": {"cell": {"a": 3.823, "c": 19.005}, "sites": [["Sr", "1a", 0, 0, 0], ["Y", "2g", 0, 0, 0.2102], ["Y", "2g", 0, 0, 0.4036], ["In", "1d", 0.5, 0.5, 0.5], ["In", "2h", 0.5, 0.5, 0.1169], ["In", "2h", 0.5, 0.5, 0.3079]], "relaxed_in": "r²SCAN", "starting_structure": "a calculated one from the Alexandria database"}, "values": {"plasma_frequency_eV": 3.53, "rms_fermi_velocity_1e5_m_per_s": 4.79, "resistivity_times_mean_free_path_1e-16_ohm_m2": 22.5, "lowest_plasma_frequency_eV": 2.62, "highest_plasma_frequency_eV": 3.91, "resistivity_times_mean_free_path_along_best_axis_1e-16_ohm_m2": 18.1, "resistivity_times_mean_free_path_along_worst_axis_1e-16_ohm_m2": 43.3}, "ground_state": {"method": "r²SCAN", "program": "dft", "energy_above_hull_meV_per_atom": 22, "magnetic_order": "none"}, "notes_on_the_results": {"notes": ["The plasma frequency is 3.91 eV in the ab plane and 2.62 along c, with a root mean square of 3.53. On their own k-mesh, these sums have 0.58 states per eV and atom at the Fermi level.", "The resistivity times λ is 18.1 × 10⁻¹⁶ Ω m² in the ab plane and 43.3 along c, with a harmonic mean of 22.5."]}, "run_times": {"this_property": ["r²SCAN single point with band energies (10 atoms, 162 k-points, bands at 44 k-points): 18 s on 4 vCPUs (AMD EPYC).", "r²SCAN single point with band energies, 6 runs (10 atoms, 162 k-points): from 9 s (bands at 98 k-points) to 26 s (bands at 320 k-points) on 16 vCPUs (AMD EPYC), summing to 2.0 min.", "BoltzTraP2, band interpolation and Boltzmann transport, 4 runs (10 atoms, 11 bands): from 8 s (44 irreducible k-points) to 10 s (507 irreducible k-points) on 4 vCPUs (Intel Xeon), summing to 35 s.", "Together these used 36 vCPU-minutes."]}}